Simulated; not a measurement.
{"title": "On fluorinated α-Al₂O₃(0001), with 15.3 F per nm², one Al atom takes 1 THF", "sort": "ligand addition", "process": "A model of a step in thermal atomic layer etching. Materials and reagents are varied systematically, so this pair needn't be a known or workable etch.", "surface": "fluorinated α-Al₂O₃(0001), with 15.3 F per nm². The reacting atom is one of the top Al atoms, chosen for its bonds to F. It starts with 3 O and 3 F as neighbours, of which no F is terminal.", "notation": "Each energy is that of its equation's right side less the left, so it's negative where energy is released. What isn't in square brackets is a gas. THF is tetrahydrofuran.", "series": [{"series": "On fluorides and fluorinated surfaces, a metal atom takes 1 THF", "what_changes": "the surface", "here": "fluorinated α-Al₂O₃(0001), with 15.3 F per nm²"}, {"series": "On fluorinated α-Al₂O₃(0001), with 15.3 F per nm², one Al atom takes 1 of a neutral base", "what_changes": "the ligand", "here": "THF"}, {"series": "On fluorinated α-Al₂O₃(0001), with 15.3 F per nm², one Al atom takes one THF after another", "what_changes": "their number", "here": 1}], "method": {"slab": "The slab was cut from the bulk crystal, with 4 Al–O₃–Al layers, of which the lowest is held. Each outer Al and its three O were replaced by three F. Its back has the same ending, which is held too. For this record DFT relaxed all but the 28 held atoms of the slab's 126 (Al₄₂O₄₂F₄₂), in a periodic cell of 12.58 by 12.58 Å at 120° (1.37 nm²) that is 25 Å high.", "dft": "Plane-wave PAW DFT in our DFT code, with a cutoff of 570 eV (around which the plane waves fade out), the Γ point alone, Gaussian smearing of 0.02 eV and a dipole correction. Each gas is one molecule in a box, at the same cutoff. Structures were converged on r²SCAN+rVV10's own forces, to 0.03 eV/Å unless a doubt says otherwise, by our optimiser, in which a learned potential only chooses the next point. Each energy is then a single point with a search for lower electronic states, magnetic ones included. The values in HSE06-D3(BJ), rev-vdW-DF2, RPBE and ωB97M-V are such single points on r²SCAN+rVV10's structures, and not those methods' own minima or saddles. RPBE has no dispersion term, so can put a state that dispersion binds, as it does a large adsorbed molecule, far too high.", "search": "Each changed surface was searched with the potential PET-MAD-S 1.6, learned from r²SCAN without spin, with D3(BJ) added, in 480 relaxations from random starts, short hot dynamics, ligands placed anew and hops of anions. Only forms in which every ligand is whole and bonded to the reacting atom, and no other metal atom has moved by over 1.6 Å, were counted. Those counts include a deeper search, from new starts and with more moves of anions, for the surface without its Al atom and 3 F. The vacancy was also searched without the limit on moves, which gained 0.1 eV at most. Molecules' shapes and spins were searched with the learned potential OrbMol-v2. DFT relaxed the lowest one or few of each, and its own lowest is given. A lower form may exist."}, "known_errors": ["This sort of step hasn't been checked against measurements on surfaces.", "A search with twice the effort and another seed led DFT to a form of one of the changed surfaces over 0.1 eV lower in 11 of 46 repeated cases (by up to 1.33 eV). Those repeats were made without any deeper search. On halides, slabs with 1.5 to 2.1 times the atoms changed 12 cases' energies by 0.076 eV on average (2.1% of their mean size), and by at most 0.22. VASP, on the same structures and where it found the same total moments, changed 26 cases' energies by 0.035 eV on average (1.3% of their mean size), and by at most 0.18. A finer k-mesh changed 24 cases' energies by 0.007 eV on average (0.2% of their mean size), and by at most 0.08.", "With two or more ligands on the atom, one search alone can miss a far lower form. ", "Molecules and crystals passed our check of the changes between like cases, against measured or tabulated enthalpies, which include the vibrations that these energies lack. r²SCAN+rVV10's mean errors, with their shares of the enthalpies' mean size, were 0.17 eV (5%) for 19 sublimations of halides, 0.10 eV (9%) for 13 gaseous dimers and adducts, 0.31 eV (33%) for 9 gas reactions that each exchange two to four F for Cl (half of it from InF₃ alone) and 0.33 eV (35%) for 4 reactions that form gaseous acetylacetonates. In the first two groups its values mostly lie above the enthalpies. On r²SCAN+rVV10's structures the four shares were 4, 8, 50 and 52% in HSE06-D3(BJ); 11, 10, 39 and 46% in rev-vdW-DF2; 43, 42, 41 and 53% in RPBE; 4, 5, 35 and 24% in ωB97M-V.", "Energies are electronic ones, extrapolated to no smearing, with no zero-point, thermal or entropy terms and no spin–orbit coupling. They hold for this slab and coverage, and the slab's size wasn't varied for this case.", "These are differences between minima. No barrier was calculated, nor any decomposition of the ligands, and each gas is the one written molecule, though some would condense or form larger ones."], "doubts": ["Its metal atoms are sixfold, under a closed layer of bridging F, so it's probably far less reactive than a rough fluorinated surface."], "values": [{"quantity": "energy for the atom to leave as its plain halide", "definition": "[the starting surface] → [the surface without its Al atom and 3 F] + AlF₃", "eV": {"r²SCAN+rVV10": 4.86, "HSE06-D3(BJ)": 4.6, "rev-vdW-DF2": 4.01, "RPBE": 2.45, "ωB97M-V": 4.67}, "agreement": "The 4 methods with dispersion agree on the sign, and span 0.85 eV, or 17% of r²SCAN+rVV10's value. RPBE, without dispersion, has the same sign as r²SCAN+rVV10."}, {"quantity": "energy of the whole removal from this site", "definition": "[the starting surface] + THF → [the surface without its Al atom and 3 F] + AlF₃(THF)", "eV": {"r²SCAN+rVV10": 3.05, "HSE06-D3(BJ)": 2.92, "rev-vdW-DF2": 2.41, "RPBE": 1.2, "ωB97M-V": 2.92}, "agreement": "The 4 methods with dispersion agree on the sign, and span 0.64 eV, or 21% of r²SCAN+rVV10's value. RPBE, without dispersion, has the same sign as r²SCAN+rVV10."}], "notes": ["In 144 relaxations, from the site as it was prepared, the potential found no minimum for the Al atom with 1 THF on it, or for a state on the way to it. Most often a ligand was no longer bonded to the reacting atom. So the values that need it aren't given."], "states": {"about": "All of these are r²SCAN+rVV10's, unless a key names another method. An atom's number is its place in the cell, and a bonded neighbour is any atom within about 1.3 times the sum of the covalent radii. A slab's gap and edges are those of the whole thin slab at its k-points, surface states and underside included, so they aren't the material's own. Where a molecule has no bound empty level, its LUMO is a state of its box. The dipole is the whole cell's, and is positive where its positive end is on top. Numbers differ from state to state. Positions are those of the reacting atom, its ligands and their bonded neighbours, or of the atoms around a vacancy, with the vacuum along +z.", "each": [{"state": "the starting surface", "formula": "Al₄₂O₄₂F₄₂", "bonded_neighbours_Å": {"Al104": "F113 1.76, F116 1.76, F120 1.76, O79 1.92, O74 1.92, O73 1.92"}, "bonds_that_tie_it_to_the_surface_Å": {"Al104": [1.76, 1.76, 1.76, 1.92, 1.92, 1.92]}, "bader_charges_e": {"Al104": 2.62}, "gap_eV": {"r²SCAN+rVV10": 7.71, "HSE06-D3(BJ)": 8.7}, "band_edges_from_the_vacuum_eV": {"r²SCAN+rVV10": {"highest_filled": -9.32, "lowest_empty": -1.61}, "HSE06-D3(BJ)": {"highest_filled": -10.19, "lowest_empty": -1.5}}, "dipole_e_Å": -0.04, "positions_Å": "O73 1.11 0.96 10.24; O74 0.28 -1.44 10.24; O79 -1.39 0.48 10.24; Al104 0.00 0.00 11.48; F113 1.52 -0.31 12.31; F116 -1.03 -1.15 12.31; F120 -0.49 1.47 12.31"}, {"state": "THF", "formula": "C₄H₈O", "bader_charges_e": {"O1": -1.09}}, {"state": "the surface without its Al atom and 3 F", "formula": "Al₄₁O₄₂F₃₉", "bonded_neighbours_Å": {"O74": "Al96 1.75, Al70 1.79, Al62 1.88", "O79": "Al92 1.75, Al69 1.79, Al62 1.88", "O73": "Al95 1.75, Al67 1.79, Al62 1.88", "Al96": "O74 1.75, O78 1.82, O83 1.86, F112 1.85, F118 1.86", "Al92": "O79 1.75, O76 1.82, O82 1.86, F106 1.85, F116 1.86", "Al95": "O73 1.75, O81 1.82, O88 1.86, F115 1.85, F111 1.86", "F116": "Al103 1.78, Al92 1.86", "F111": "Al99 1.78, Al95 1.86"}, "gap_eV": {"r²SCAN+rVV10": 6.72, "HSE06-D3(BJ)": 7.78}, "dipole_e_Å": 0.28, "positions_Å": "O73 7.45 11.89 10.23; O74 6.58 9.39 10.23; O79 4.84 11.39 10.23; Al92 4.46 12.93 10.98; Al95 8.96 11.46 10.98; Al96 5.44 8.29 10.98; F111 8.82 12.80 12.26; F116 3.37 12.13 12.26"}, {"state": "AlF₃(THF)", "formula": "AlC₄H₈OF₃", "bonded_neighbours_Å": {"Al1": "F3 1.65, F4 1.65, F2 1.66, O5 1.87"}, "bader_charges_e": {"Al1": 2.61, "F2": -0.88, "F3": -0.88, "F4": -0.88, "O5": -1.19}, "homo_lumo_gap_eV": {"r²SCAN+rVV10": 7.76, "HSE06-D3(BJ)": 8.3}, "positions_Å": "Al1 7.02 8.85 8.48; F2 6.71 7.23 8.68; F3 6.36 9.52 7.12; F4 7.06 9.73 9.88; O5 8.84 8.81 8.04; C6 9.24 8.17 6.78; C7 10.34 7.21 7.18; C8 11.00 7.93 8.36; C9 9.80 8.48 9.10; H10 8.36 7.70 6.35; H11 9.59 8.97 6.12; H12 11.02 7.01 6.36; H13 9.90 6.26 7.51; H14 11.64 8.74 8.00; H15 11.59 7.27 8.98; H16 9.34 7.74 9.75; H17 9.98 9.40 9.66"}, {"state": "AlF₃", "formula": "AlF₃", "bonded_neighbours_Å": {"Al1": "F4 1.63, F3 1.63, F2 1.63"}, "bader_charges_e": {"Al1": 2.6, "F4": -0.87}}]}, "run_times": ["r²SCAN+rVV10 relaxation in our DFT code, with the learned potential PET-MAD choosing the steps, 3 runs (122 to 126 atoms): 31 to 53 s each on 16 vCPUs (AMD EPYC).", "r²SCAN+rVV10 single point in our DFT code, with a search for lower electronic states, 3 runs (122 to 126 atoms): 44 to 105 s each on 16 vCPUs (AMD EPYC, Intel Xeon).", "search for low forms with the learned potential PET-MAD and D3(BJ), 5 runs (122 to 126 atoms): 488 to 4,270 s each on 16 vCPUs (AMD EPYC, Intel Xeon).", "search for low forms with the learned potential PET-MAD and D3(BJ) (126 atoms): 1,660 s on 32 vCPUs (Intel Xeon).", "rev-vdW-DF2 single point in our DFT code, with a search for lower electronic states, 3 runs (122 to 126 atoms): 33 to 85 s each on 16 vCPUs (AMD EPYC, Intel Xeon).", "RPBE single point in our DFT code, with a search for lower electronic states, 3 runs (122 to 126 atoms): 27 to 36 s each on 16 vCPUs (AMD EPYC).", "HSE06-D3(BJ) single point in our DFT code, with a search for lower electronic states, 3 runs (122 to 126 atoms): 11 to 13 s each on one H200.", "ωB97M-V single point in our DFT code, with a search for lower electronic states, 3 runs (122 to 126 atoms): 25 to 26 s each on one H200.", "search for a molecule's low forms with the learned potential OrbMol-v2, 3 runs (4 to 17 atoms): 20 to 36 s each on 8 vCPUs (AMD EPYC, Intel Xeon).", "r²SCAN+rVV10 relaxation of a molecule in our DFT code, with the learned potential OrbMol-v2 choosing the steps, 3 runs (4 to 17 atoms): 13 to 40 s each on 16 vCPUs (AMD EPYC, Intel Xeon).", "r²SCAN+rVV10 single point of a molecule in our DFT code, with a search for lower electronic states, 3 runs (4 to 17 atoms): 29 to 104 s each on 8 vCPUs (AMD EPYC, Intel Xeon).", "rev-vdW-DF2 single point of a molecule in our DFT code, with a search for lower electronic states, 3 runs (4 to 17 atoms): 18 to 68 s each on 8 vCPUs (AMD EPYC, Intel Xeon).", "RPBE single point of a molecule in our DFT code, with a search for lower electronic states, 3 runs (4 to 17 atoms): 10 to 37 s each on 8 vCPUs (AMD EPYC, Intel Xeon).", "HSE06-D3(BJ) single point of a molecule in our DFT code, with a search for lower electronic states, 2 runs (4 to 13 atoms): 20 to 38 s each on 8 vCPUs (AMD EPYC).", "a run of our DFT code that needed more memory (13 atoms): 41 s on 8 vCPUs (AMD EPYC).", "ωB97M-V single point of a molecule in our DFT code, with a search for lower electronic states (13 atoms): 18 s on one H200.", "HSE06-D3(BJ) single point of a molecule in our DFT code, with a search for lower electronic states (17 atoms): 40 s on 16 vCPUs (AMD EPYC).", "ωB97M-V single point of a molecule in our DFT code, with a search for lower electronic states (17 atoms): 129 s on 16 vCPUs (AMD EPYC).", "ωB97M-V single point of a molecule in our DFT code, with a search for lower electronic states (4 atoms): 63 s on 8 vCPUs (AMD EPYC)."]}